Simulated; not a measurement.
{"material": "amorphous SiO₂/largely crystalline HfO₂ with an oxide layer of 75% Eu and 25% Pr", "family": "dipole layers between amorphous silica and largely crystalline hafnia", "design": {"dopant": "Eu", "codopant": "Pr", "share": 25}, "added_cations_1e14_per_cm2": {"Eu": 5.44, "Pr": 1.81}, "method": "Learned potentials made this structure. NEP89 quenched the two films, and PET-MAD relaxed them, and then, with every mass set to 25 u, melted the middle of the stack at 5000 K, held it at 3200 K for 4.5 ps, cooled it to 1400 K in 9 ps and then to 100 K, and relaxed it. r²SCAN in VASP at 420 eV (PAW, Γ point, dipole correction) then relaxed it for up to 12 steps, towards 0.12 eV/Å. Atoms tagged 0 stayed where the potentials put them, and those tagged 2 moved as one body. A threshold shift is the vacuum step of a blank, which is the same stack with a layer of HfO₂, less this stack's. The learned potential is poor for open 4f shells, so it melted Y in place of Eu, and only the DFT relaxation tells the two apart. There Eu is trivalent, with its 4f electrons held in the core, so their levels are left out of the gap. The learned potential is poor for open 4f shells, so it melted La in place of Pr, and only the DFT relaxation tells the two apart. There Pr is trivalent, with its 4f electrons held in the core, so their levels are left out of the gap. Our DFT code has no PAW file of Eu, Gd or Yb with 4f in the core, so VASP calculated these cells. The undoped ones are our DFT code's.", "check_against_measurements": "This method missed its check: for six elements, differences between mean shifts were 0.32 V off, where 0.25 was allowed and predicting no change gives 0.44. That supports a large change's direction, and not its size. The other quantities are unchecked. No measured shift was compared for Eu. No measured shift was compared for Pr.", "limits": "There is no silicon channel, gate metal or fixed charge, and the layer was put at the interface by hand. The potentials have no explicit long-range electrostatics. PET-MAD's energies favour large dipoles more than r²SCAN's do, so it probably exaggerates differences between layers. The slab's free faces can set its gap. The melt's height is fixed by an assumed volume for each oxide, which the added thickness mostly repeats.", "note": "This is one small glass. Its step scatters from glass to glass by 0.6 to 1.2 V, depending on the layer, so only the mean of many is a prediction. A state's shares are of its weight inside VASP's PAW spheres, and another division would give other shares.", "caution": "Some of these results are doubtful; see the notes after them.", "zero_of_the_shifts": "The blank only adds HfO₂ to HfO₂, which should shift nothing, yet its vacuum step lies 0.26 ± 0.05 V from that of the stack with no layer, for an unknown cause. So the zero of these shifts is unsure by about that much, and those from the blank were mostly more negative than the measured ones.", "threshold_shift_of_all_cells_V": {"mean": -0.383, "standard_error": 0.066, "cells": 128, "mean_from_the_stack_with_no_layer": -0.118}, "r2SCAN": {"vacuum_step_hafnia_less_silica_eV": -0.253, "slab_gap_eV": 4.273, "highest_filled_state_shares": {"O": 0.9, "Si": 0.0, "Hf": 0.02, "Eu": 0.07, "Pr": 0.0}, "lowest_empty_state_shares": {"O": 0.27, "Si": 0.08, "Hf": 0.36, "Eu": 0.25, "Pr": 0.05}, "threshold_shift_V": -1.037, "largest_force_left_eV_per_angstrom": 0.165, "dopants": {"Eu": {"effective_coordination_number": 5.6, "oxygen_bond_angstrom": 2.323, "share_of_its_oxygens_on_Si": 0.5, "share_of_its_oxygens_on_Hf": 0.5}, "Pr": {"effective_coordination_number": 5.85, "oxygen_bond_angstrom": 2.452, "share_of_its_oxygens_on_Si": 0.23, "share_of_its_oxygens_on_Hf": 0.77}}, "Si_O_Si_bridges": 39, "oxygens_on_one_Si": 18, "O_O_bonds": 0}, "structure_from_the_learned_potentials": {"cell_angstrom": [10.5, 10.5, 29.0], "elements": "O O O Si O Si Si Si Si O O O Si O O Si O O Si O Si O O Si O Si O Si O Si O O O O O Si O O Si O Si O O O O O O Si O O O O O O O Si O Si Si Si Si O Si O O O O O Si O O O O Hf O Hf Hf O O O O O O O O O Hf Hf O O O Hf O Hf O O O O Hf O Hf O O O Hf O Hf Hf O O O O Hf Hf Hf O Hf Hf O Hf O O O Hf Hf Hf O O O Hf O Hf O O O O O O O O Hf O O O O O O Eu Eu Pr O Eu O O O Eu Pr Eu O O O Eu O O", "tags": "10100111100101111100001100001000111111010101001000010001111010110101010022122122122221112121112222212211211121221221111211112212122111212111122211111111111111111111", "positions_angstrom": [[1.765, 2.692, 12.217], [8.64, 5.703, 7.407], [3.993, 8.675, 10.03], [5.654, 4.928, 6.597], [6.681, 10.021, 8.706], [6.001, 0.943, 9.012], [9.798, 3.795, 18.615], [0.524, 10.306, 17.442], [1.461, 4.654, 9.168], [6.353, 4.644, 8.043], [8.553, 8.902, 7.288], [0.19, 0.581, 11.614], [1.719, 0.686, 8.388], [8.23, 3.145, 11.834], [8.146, 4.817, 9.82], [9.42, 10.177, 11.185], [4.822, 0.568, 10.102], [9.469, 8.67, 11.779], [2.967, 1.622, 5.819], [2.766, 3.223, 5.508], [8.082, 9.222, 8.786], [2.188, 3.916, 7.876], [8.08, 7.82, 9.585], [1.579, 1.37, 11.307], [8.873, 7.211, 5.26], [7.969, 4.474, 8.254], [9.904, 9.843, 5.248], [2.728, 4.519, 6.461], [9.7, 5.151, 19.571], [0.227, 0.651, 5.789], [0.451, 7.987, 6.629], [4.494, 1.259, 5.325], [8.369, 3.0, 18.574], [9.201, 10.162, 9.565], [0.196, 4.295, 10.031], [2.644, 8.353, 9.225], [1.612, 1.664, 9.68], [5.803, 7.111, 13.604], [8.563, 2.838, 5.866], [2.789, 0.27, 11.593], [8.208, 5.837, 5.836], [6.92, 1.962, 9.895], [2.876, 1.287, 7.413], [5.946, 1.818, 12.418], [8.455, 3.114, 7.48], [5.592, 3.574, 5.732], [1.161, 1.013, 16.564], [9.53, 8.482, 6.075], [0.432, 0.506, 7.404], [6.58, 5.996, 5.789], [1.726, 0.815, 5.126], [1.905, 9.73, 8.985], [4.114, 5.325, 6.723], [0.811, 6.047, 8.415], [7.326, 1.817, 5.45], [7.613, 4.624, 11.39], [4.628, 9.188, 12.445], [4.085, 9.956, 11.064], [4.34, 7.712, 13.257], [1.43, 6.865, 7.163], [7.279, 1.836, 11.491], [1.761, 5.754, 6.012], [2.234, 6.336, 11.304], [2.678, 5.154, 10.234], [8.563, 4.352, 5.18], [3.554, 7.702, 14.669], [5.712, 1.647, 7.564], [1.715, 7.582, 10.34], [5.797, 2.002, 5.993], [8.102, 0.474, 11.773], [2.737, 7.598, 7.794], [9.898, 2.016, 5.485], [8.246, 3.006, 22.06], [9.72, 10.005, 23.445], [3.435, 4.284, 14.647], [9.722, 3.005, 23.445], [1.883, 8.255, 22.342], [6.273, 7.053, 18.32], [0.516, 4.753, 23.812], [2.996, 6.505, 22.057], [7.291, 5.13, 16.327], [5.717, 6.507, 21.863], [8.575, 1.256, 23.873], [3.324, 4.755, 23.871], [8.244, 6.508, 22.061], [6.969, 4.904, 20.118], [6.497, 2.954, 19.548], [3.106, 0.834, 16.936], [0.515, 8.256, 23.815], [3.531, 6.676, 12.219], [5.716, 10.005, 21.864], [5.971, 9.113, 18.576], [1.873, 8.166, 20.248], [0.752, 6.606, 19.505], [0.469, 3.004, 21.857], [5.764, 1.255, 23.82], [2.998, 3.005, 22.056], [8.575, 8.257, 23.874], [4.47, 3.004, 23.447], [6.107, 8.99, 16.532], [7.133, 1.256, 22.349], [3.322, 1.256, 23.87], [1.585, 6.475, 17.762], [7.809, 1.111, 15.923], [7.135, 4.756, 22.347], [4.16, 1.357, 15.394], [2.993, 9.754, 19.716], [8.861, 9.891, 19.908], [0.467, 10.004, 21.858], [9.032, 6.779, 17.656], [0.467, 6.506, 21.858], [8.576, 4.758, 23.872], [7.863, 3.152, 16.309], [7.131, 8.257, 22.35], [1.885, 4.754, 22.342], [4.425, 0.065, 18.357], [2.544, 3.078, 19.529], [9.252, 5.801, 15.913], [7.43, 9.72, 14.165], [4.467, 10.005, 23.448], [2.448, 1.186, 20.198], [4.357, 5.474, 16.842], [2.106, 5.008, 20.181], [8.123, 9.558, 16.087], [1.884, 1.256, 22.341], [9.72, 6.506, 23.444], [10.334, 0.165, 18.862], [5.764, 4.755, 23.817], [7.239, 8.424, 20.218], [4.468, 6.504, 23.447], [5.719, 3.004, 21.863], [4.605, 3.55, 16.239], [7.853, 9.838, 18.185], [4.509, 3.682, 19.602], [3.322, 8.255, 23.869], [4.452, 8.408, 19.758], [0.515, 1.256, 23.812], [7.241, 1.154, 20.235], [6.106, 3.122, 14.943], [8.933, 3.96, 14.669], [8.086, 6.628, 19.353], [2.995, 10.006, 22.057], [8.244, 10.006, 22.06], [5.763, 8.255, 23.822], [0.65, 3.031, 18.933], [0.461, 5.713, 14.8], [8.228, 7.467, 15.159], [10.399, 4.272, 13.105], [5.988, 6.813, 16.003], [4.5, 6.026, 19.725], [6.058, 4.68, 11.646], [2.402, 6.114, 15.75], [9.659, 7.981, 19.861], [8.59, 5.742, 12.111], [0.89, 5.994, 12.078], [6.107, 0.938, 14.452], [4.262, 3.679, 12.656], [7.801, 7.916, 13.09], [2.027, 9.659, 17.886], [6.07, 2.898, 17.561], [3.156, 2.709, 17.561], [9.766, 6.64, 10.329], [9.777, 4.14, 17.021], [10.075, 9.42, 16.495]]}, "structure_after_r2SCAN": {"cell_angstrom": [10.5, 10.5, 29.0], "elements": "O O O Si O Si Si Si Si O O O Si O O Si O O Si O Si O O Si O Si O Si O Si O O O O O Si O O Si O Si O O O O O O Si O O O O O O O Si O Si Si Si Si O Si O O O O O Si O O O O Hf O Hf Hf O O O O O O O O O Hf Hf O O O Hf O Hf O O O O Hf O Hf O O O Hf O Hf Hf O O O O Hf Hf Hf O Hf Hf O Hf O O O Hf Hf Hf O O O Hf O Hf O O O O O O O O Hf O O O O O O Eu Eu Pr O Eu O O O Eu Pr Eu O O O Eu O O", "tags": "10100111100101111100001100001000111111010101001000010001111010110101010022122122122221112121112222212211211121221221111211112212122111212111122211111111111111111111", "positions_angstrom": [[1.948, 2.674, 12.185], [8.64, 5.703, 7.407], [4.074, 8.734, 9.932], [5.654, 4.928, 6.597], [6.681, 10.021, 8.706], [6.038, 0.963, 8.991], [9.862, 3.748, 18.332], [0.632, 10.245, 17.101], [1.499, 4.65, 9.173], [6.353, 4.644, 8.043], [8.553, 8.902, 7.288], [0.269, 0.648, 11.554], [1.719, 0.686, 8.388], [8.342, 3.056, 11.76], [8.187, 4.778, 9.802], [9.59, 10.16, 11.066], [4.825, 0.653, 10.045], [9.746, 8.653, 11.622], [2.967, 1.622, 5.819], [2.766, 3.223, 5.508], [8.082, 9.222, 8.786], [2.188, 3.916, 7.876], [8.015, 7.872, 9.671], [1.691, 1.373, 11.276], [8.873, 7.211, 5.26], [7.969, 4.474, 8.254], [9.904, 9.843, 5.248], [2.728, 4.519, 6.461], [9.762, 5.118, 19.257], [0.227, 0.651, 5.789], [0.451, 7.987, 6.629], [4.494, 1.259, 5.325], [8.437, 2.945, 18.331], [9.303, 10.124, 9.455], [0.269, 4.246, 10.07], [2.693, 8.381, 9.202], [1.68, 1.684, 9.658], [5.894, 7.087, 13.348], [8.563, 2.838, 5.866], [2.845, 0.228, 11.553], [8.208, 5.837, 5.836], [7.02, 1.932, 9.845], [2.876, 1.287, 7.413], [6.087, 1.619, 12.35], [8.455, 3.114, 7.48], [5.592, 3.574, 5.732], [1.182, 1.015, 16.254], [9.53, 8.482, 6.075], [0.432, 0.506, 7.404], [6.58, 5.996, 5.789], [1.726, 0.815, 5.126], [1.909, 9.734, 8.975], [4.114, 5.325, 6.723], [0.811, 6.047, 8.415], [7.326, 1.817, 5.45], [7.681, 4.539, 11.376], [4.772, 9.234, 12.34], [4.166, 9.992, 10.992], [4.455, 7.752, 13.107], [1.43, 6.865, 7.163], [7.405, 1.738, 11.431], [1.761, 5.754, 6.012], [2.309, 6.353, 11.246], [2.736, 5.2, 10.149], [8.563, 4.352, 5.18], [3.759, 7.784, 14.564], [5.712, 1.647, 7.564], [1.784, 7.61, 10.309], [5.797, 2.002, 5.993], [8.224, 0.365, 11.63], [2.737, 7.598, 7.794], [9.898, 2.016, 5.485], [8.342, 2.96, 21.693], [9.816, 9.96, 23.078], [3.574, 4.372, 14.612], [9.817, 2.96, 23.078], [1.978, 8.209, 21.975], [6.362, 7.13, 18.02], [0.611, 4.708, 23.446], [3.091, 6.459, 21.69], [7.232, 5.027, 16.088], [5.812, 6.461, 21.496], [8.67, 1.211, 23.506], [3.419, 4.71, 23.504], [8.34, 6.463, 21.694], [7.024, 4.883, 19.76], [6.561, 2.9, 19.259], [3.127, 0.85, 16.577], [0.611, 8.21, 23.449], [3.581, 6.776, 12.121], [5.811, 9.96, 21.497], [6.076, 9.195, 18.29], [1.972, 8.131, 19.892], [0.823, 6.551, 19.249], [0.565, 2.959, 21.49], [5.859, 1.209, 23.453], [3.093, 2.96, 21.69], [8.671, 8.212, 23.507], [4.565, 2.958, 23.08], [6.209, 9.121, 16.223], [7.228, 1.211, 21.982], [3.418, 1.21, 23.503], [1.667, 6.454, 17.535], [7.968, 1.054, 15.724], [7.23, 4.711, 21.98], [4.016, 1.302, 14.952], [3.07, 9.726, 19.338], [9.018, 9.786, 19.607], [0.562, 9.958, 21.491], [9.042, 6.716, 17.331], [0.563, 6.46, 21.491], [8.672, 4.712, 23.506], [7.929, 3.066, 16.074], [7.226, 8.211, 21.983], [1.98, 4.708, 21.975], [4.487, 0.076, 17.989], [2.627, 3.048, 19.215], [9.21, 5.715, 15.604], [7.651, 9.707, 13.937], [4.562, 9.959, 23.081], [2.534, 1.148, 19.842], [4.419, 5.535, 16.833], [2.199, 4.963, 19.853], [8.298, 9.469, 15.834], [1.979, 1.21, 21.974], [9.816, 6.46, 23.078], [10.462, 0.061, 18.537], [5.86, 4.709, 23.45], [7.349, 8.404, 19.901], [4.563, 6.458, 23.08], [5.814, 2.959, 21.496], [4.706, 3.661, 16.191], [8.021, 9.731, 17.888], [4.587, 3.644, 19.227], [3.418, 8.21, 23.502], [4.551, 8.431, 19.401], [0.61, 1.211, 23.446], [7.251, 1.078, 19.883], [6.04, 3.029, 14.732], [8.912, 3.897, 14.435], [8.132, 6.595, 19.033], [3.09, 9.96, 21.691], [8.339, 9.961, 21.694], [5.858, 8.21, 23.456], [0.738, 3.006, 18.607], [0.464, 5.641, 14.614], [8.259, 7.422, 14.904], [10.536, 4.125, 12.913], [6.006, 6.859, 15.741], [4.586, 6.032, 19.349], [6.126, 4.525, 11.63], [2.417, 6.166, 15.524], [9.747, 7.903, 19.536], [8.658, 5.679, 12.046], [0.975, 5.996, 12.02], [6.109, 0.72, 14.441], [4.486, 3.384, 12.795], [7.863, 7.947, 12.763], [2.143, 9.622, 17.495], [6.161, 2.725, 17.291], [3.206, 2.71, 17.243], [9.849, 6.658, 10.28], [9.776, 4.089, 16.739], [10.248, 9.315, 16.138]]}, "notes_on_the_results": {"known_limit": "Where our DFT code holds a lanthanide's 4f shell in the core, it uses pslibrary's PAW files with an added f projector. That projector was set by agreement with VASP, so a repeat in VASP isn't wholly independent. "}, "run_times": ["melt and quench of 2 cells with the learned potential PET-MAD, 64 runs (164 atoms): 2,054 to 5,279 s each on 4 vCPUs (AMD EPYC, Intel Xeon).", "r²SCAN relaxation in VASP, 128 runs (164 atoms): 1,186 to 5,922 s each on 16 vCPUs (AMD EPYC, Intel Xeon).", "HSE06 single point in VASP, 4 runs (164 atoms): 1,214 to 2,394 s each on 16 vCPUs (AMD EPYC)."]}